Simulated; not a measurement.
{"formula": "Mn2PdAu", "space_group": "Pmmm", "property": "Bader charges", "method": {"name": "r²SCAN, with Bader's analysis of the density", "program": "our DFT code", "known_error": "In our tests on over 100 crystals, our DFT code's and VASP's mean charges of an element differed by 0.01 e in the median, and by about 0.3 e at most, in perchlorates, where our DFT code's match a calculation with all the electrons."}, "notes": ["A Bader charge is not an oxidation state: in a salt it's usually smaller, and in an alloy it also counts how the atoms share the space.", "Our own script averages the atoms' charges, and gives any maximum of the density on a bond between two like atoms of a non-metal or metalloid to those atoms.", "Electrons between the atoms, as in an electride, count as an atom's unless the density has a maximum there.", "The values leave out spin–orbit coupling.", "The remaining notes are on the crystal's structure and ground state.", "r²SCAN can give a metal moments that are too large, or that the real one lacks, and can choose the wrong order.", "r²SCAN's large moments on Mn made several metals' volumes over 5% too large in our tests."], "values": {"mean_charges_e": {"Mn": 0.89, "Pd": -0.86, "Au": -0.91}, "mean_basin_volumes_Å3": {"Mn": 11.4, "Pd": 18.8, "Au": 21.2}}, "structure": {"cell": {"a": 2.92, "b": 3.339, "c": 6.438}, "sites": [["Mn", "2q", 0, 0, 0.2385], ["Pd", "1f", 0.5, 0.5, 0], ["Au", "1h", 0.5, 0.5, 0.5]], "relaxed_in": "r²SCAN", "starting_structure": "a calculated one from the Alexandria database"}, "ground_state": {"method": "r²SCAN", "program": "our DFT code", "energy_above_hull_meV_per_atom": 29, "magnetic_order": "antiferromagnetic"}, "notes_on_the_results": {"notes": ["The remaining notes are on the crystal's structure and ground state.", "The crystal's relaxation began in space group P4/mmm with 4 atoms in the primitive cell, and didn't keep that symmetry."]}, "run_times": {"this_property": ["Our DFT code, r²SCAN single point with Bader charges (8 atoms, 720 k-points, spin-polarised): 24 s on 16 vCPUs (AMD EPYC)."]}}